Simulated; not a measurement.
{"formula": "Ni2Ga2Ge", "space_group": "P-3m1", "property": "relaxed structure and formation energy", "method": {"name": "r²SCAN", "program": "dft", "known_error": "On alloys and other crystals with few anions or none in our tests, it missed measured formation enthalpies by 0.05 eV per atom and volumes by 1.5% on average. Its competing phases and elements may have used any of our builds. Put on one zero, their energies agreed within 0.13 meV per atom in nine of ten, but about one magnetic run in fifty ended in another state."}, "notes": ["A learned potential took the relaxation's first steps, and DFT finished it. No distortion of lower symmetry was looked for, except any that an order of spins or orbitals brings, so the crystal may be unstable against one.", "The hull is built from a list of measured and predicted phases of these elements, in the same method. Most of those were relaxed by a learned potential and then loosely by DFT, which in a few left the potential's cell as it was.", "In our tests the cohesive energies of 22 transition metals missed by 0.4 eV per atom on average, and a compound carries its elements' errors in proportion.", "The states at the Fermi level are averaged over about 0.1 eV.", "The formation energy is relative to ferromagnetic fcc Ni, α-Ga and diamond Ge.", "Our list of phases has no other structure of this formula, so none was compared."], "structure": {"cell": {"a": 4.013, "c": 4.907}, "sites": [["Ni", "2d", "1/3", "2/3", 0.1436], ["Ga", "2d", "1/3", "2/3", 0.6357], ["Ge", "1a", 0, 0, 0]], "relaxed_in": "r²SCAN", "before_relaxation": {"source": "a calculated one from the Alexandria database", "space_group": "P-3m1", "cell": {"a": 4.074, "c": 4.976}, "sites": [["Ni", "2d", "1/3", "2/3", 0.1425], ["Ga", "2d", "1/3", "2/3", 0.6351], ["Ge", "1a", 0, 0, 0]]}}, "values": {"formation_energy_eV_per_atom": -0.303, "energy_above_hull_meV_per_atom": 51, "cohesive_energy_eV_per_atom": 4.08, "band_gap_eV": 0.0, "states_at_fermi_level_per_eV_per_atom": 0.27, "unenhanced_sommerfeld_coefficient_mJ_per_K2_per_mol_of_atoms": 0.63, "density_g_per_cm3": 7.99, "volume_Å3_per_atom": 13.69, "magnetic_order": "none", "dimensions_of_bonding": 3, "is_polar": false, "nearest_neighbours_Å": {"Ni–Ga": 2.41, "Ni–Ge": 2.42}, "neighbours": {"Ni": "5 Ga (1 at 2.41, 1 at 2.49 and 3 at 2.56 Å), 3 Ge at 2.42 Å and 3 Ni at 2.71 Å", "Ga": "5 Ni (1 at 2.41, 1 at 2.49 and 3 at 2.56 Å), 3 Ga at 2.67 Å and 3 Ge at 2.93 Å", "Ge": "6 Ni at 2.42 Å and 6 Ga at 2.93 Å"}, "lowest_mixture_of_other_formulas": [{"formula": "Ni2Ga3", "space_group": "P-3m1", "share_of_atoms": 0.667, "formation_energy_eV_per_atom": -0.426, "structure_is_from": "the Materials Project"}, {"formula": "NiGe", "space_group": "Pnma", "share_of_atoms": 0.267, "formation_energy_eV_per_atom": -0.263, "structure_is_from": "the Materials Project"}, {"formula": "Ge", "share_of_atoms": 0.067}], "energy_above_that_mixture_meV_per_atom": 51}, "notes_on_the_results": {"notes": ["The relaxed crystal is itself among the listed phases, one from Alexandria.", "No lower state came from starting with parallel spins."]}, "run_times": {"relaxation_and_ground_state": ["The learned potential PET-OMat, first guess at the structure, which DFT may not use (5 atoms): 8 s on 4 vCPUs (Intel Xeon).", "r²SCAN single point, 5 runs (5 atoms): from 6 s to 10 s (both of those: 525 k-points, spin-polarised, light settings) on 4 vCPUs, summing to 41 s.", "r²SCAN relaxation (5 atoms, 486 k-points, 6 steps): 11 s on 4 vCPUs (Intel Xeon 6975P-C).", "r²SCAN single point with band energies (5 atoms, 800 k-points, bands at 376 k-points): 8 s on 4 vCPUs (AMD EPYC 9R45).", "Together these used 4.5 vCPU-minutes."]}}